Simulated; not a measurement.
{"formula": "CaLaCuSe3", "space_group": "Pnma", "property": "refractive index and optical absorption", "method": {"name": "r²SCAN+rVV10 by independent particles, moved to HSE06's gap, without excitons, local fields, phonons or spin–orbit coupling", "program": "dft", "known_error": "In our tests on 54 crystals with direct gaps over 1.2 eV, it missed the refractive index measured below the gap by 3% on average, while Abbe numbers were about a quarter too high, and absorption near the edge was often only half the measured."}, "notes": ["r²SCAN+rVV10 misplaces the f levels of La, so the transitions from or to them are unreliable.", "The onsets share the error of HSE06's gap. In our tests on 80 compounds of Cu or Ag, HSE06 missed the measured gap by 0.35 eV on average, and was usually too narrow.", "The remaining notes are on the crystal's structure and ground state.", "r²SCAN+rVV10 puts Cu's and Ag's filled d levels too high, so such a compound's gap is typically 0.6 to 1.1 eV too narrow, and can close."], "caution": "Some of these results are doubtful; see the notes after them.", "structure": {"cell": {"a": 11.527, "b": 4.146, "c": 11.892}, "sites": [["Ca", "4c", 0.1833, 0.25, -0.0045], ["La", "4c", 0.516, 0.25, 0.1855], ["Cu", "4c", 0.2571, 0.25, 0.7145], ["Se", "4c", 0.1185, 0.25, 0.5585], ["Se", "4c", 0.283, 0.25, 0.3146], ["Se", "4c", 0.4476, 0.25, 0.6303]], "relaxed_in": "r²SCAN+rVV10", "starting_structure": "a calculated one from the Open Quantum Materials Database"}, "values": {"refractive_index_at_long_wavelengths": 2.75, "electronic_permittivity": 7.55, "refractive_index_at_589_nm": 3.2, "refractive_index_at_589_nm_by_polarisation": {"along a": 3.16, "along b": 3.11, "along c": 3.34}, "birefringence_at_long_wavelengths": 0.049, "birefringence_at_589_nm": 0.228, "abbe_number": null, "onset_of_direct_absorption_at_1_per_μm_eV": 1.96, "onset_above_band_gap_eV": 0.29, "onset_of_direct_absorption_at_10_per_μm_eV": 2.65, "direct_absorption_at_589_nm_per_μm": 4.1, "efficiency_of_an_ideal_solar_cell_0.5_μm_thick_by_direct_absorption_percent": 21.0}, "ground_state": {"method": "r²SCAN+rVV10", "program": "dft", "energy_above_hull_meV_per_atom": 29, "magnetic_order": "none"}, "notes_on_the_results": {"notes": ["Every transition is moved up by 0.49 eV, which makes the least direct gap 1.66 eV, as in HSE06. That is also its band gap.", "The transition across r²SCAN+rVV10's least direct gap, at Γ, is forbidden or nearly so: its Kane energy 2|p|²/m is under 0.01 eV. The first transition at that point whose mean Kane energy is 1 eV or more lies 0.82 eV higher.", "Some polarisation reaches 1 per μm at 1.91 eV, and at 2.11 eV all of them do, a spread of 0.20 eV. By axis, it is first reached at 1.99 eV along a, 2.11 eV along b and 1.91 eV along c.", "Up to 9 eV, the mean ε₂, smoothed by 0.1 eV, has peaks of 8.1 at 3.7 eV and 8.9 at 7.0 eV.", "Light of 589 nm lies above the direct gap, so the index there is the real part of a complex one, which we haven't tested and which can change fast with the wavelength. The mean index rises by 0.0882 from 656 to 486 nm, for an Abbe number of 24.9, which doesn't count, since the crystal absorbs at or near those wavelengths.", "Sunlight (AM1.5G) offers 23.6 mA/cm² above the band gap of 1.66 eV, of which a film 500 nm thick on a mirror, with no reflection at its front, absorbs 16.8. With only the radiative loss of a perfect absorber with that gap, a film's efficiency would be 21.0%.", "The remaining notes are on the crystal's structure and ground state.", "The crystal's relaxation moved far from the starting structure."]}, "run_times": {"this_property": ["HSE06 single point with band energies (24 atoms, 32 k-points, bands at 1 k-point): 81 s on 32 vCPUs (Intel Xeon).", "r²SCAN+rVV10 single point with independent-particle optics (24 atoms, 32 k-points, 349 bands, k·p interpolation between the k-points): 8.1 min on 4 vCPUs (Intel Xeon).", "r²SCAN+rVV10 single point with independent-particle optics (24 atoms, 32 k-points, 1 k-point for the optics, 104 empty bands): 3.1 min on 4 vCPUs (Intel Xeon).", "Together these used 88 vCPU-minutes."]}}